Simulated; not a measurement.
{"formula": "MnAu6Sn", "space_group": "C2/m", "property": "magnetic moments under pressure", "method": {"name": "r²SCAN, from cells of slightly less and more volume with the shape and atoms relaxed, at 0 K", "program": "dft", "known_error": "In our tests of r²SCAN on three strongly magnetic metals, the net moment's fall with pressure was within 12% of the measured one in two of them, but three times too small in YFe₂, and in 29 crystals whose d ln m/d ln V was 1 or more, another meta-GGA found no magnetic order in half, and typically differed by a factor of two in the rest."}, "notes": ["The values leave out spin–orbit coupling.", "The remaining notes are on the crystal's structure and ground state.", "A non-collinear magnetic order, of which none was calculated, may be lower.", "r²SCAN can give a metal moments that are too large, or that the real one lacks, and can choose the wrong order."], "caution": "Some of these results are doubtful; see the notes after them.", "structure": {"cell": {"a": 9.391, "b": 4.113, "c": 8.25, "beta": 115.58}, "sites": [["Mn", "2a", 0, 0, 0], ["Au", "4i", 0.2408, 0, 0.363], ["Au", "4i", 0.2588, 0, 0.8842], ["Au", "4i", 0.5018, 0, 0.7572], ["Sn", "2c", 0, 0, 0.5]], "relaxed_in": "r²SCAN", "starting_structure": "a calculated one from the Alexandria database"}, "values": {"log_moment_slope_with_log_volume": null, "hydrostatic_bulk_modulus_GPa": null}, "ground_state": {"method": "r²SCAN", "program": "dft", "energy_above_hull_meV_per_atom": 47, "magnetic_order": "ferromagnetic"}, "notes_on_the_results": {"notes": ["Under pressure the cell's shape doesn't follow smoothly, so the numbers that follow may be far off, and don't count as results. With 2% less and more volume (steps of 0.02 in ln V), and the shape and atoms relaxed, in the same magnetic order, the pressure changes by +2.74 and −2.44 GPa, which is a bulk modulus of 130 GPa. Each 1% of volume changes a by 0.33%, b by 0.54% and c by 0.20%, and the angles too. The integral of the spin density's size, which is 0.62 μB per atom, changes by −0.40% when squeezed and by +0.38% when stretched, so d ln m/d ln V is 0.19. The net moment changes by −0.023 and +0.026 μB per formula unit."]}, "run_times": {"this_property": ["r²SCAN relaxation in a fixed cell, 9 runs (8 atoms, 576 k-points, spin-polarised): from 26 s to 91 s (both of those: 3 steps) on 16 vCPUs, summing to 7.5 min."]}}